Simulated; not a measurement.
{"formula": "Sn3Te2Se", "space_group": "C2/c", "property": "relaxed structure and formation energy", "method": {"name": "r²SCAN+rVV10", "program": "our DFT code"}, "notes": ["A learned potential took the relaxation's first steps, and DFT finished it. No distortion of lower symmetry was looked for, except any that an order of spins or orbitals brings, so the crystal may be unstable against one.", "The values with spin–orbit coupling rest on a further run, with no atom moved. All the others leave it out. In our tests on six compounds, our DFT code and VASP differed by 0.01 eV per atom on average in the coupling's effect on the formation energy.", "The hull is built from a list of measured and predicted phases of these elements, in the same method. Most of those were relaxed by a learned potential and then loosely by DFT, which in a few left the potential's cell as it was.", "A label such as Sn1 counts that element's sites, in the structure's order.", "The formation energy is relative to grey Sn, trigonal Te and trigonal Se."], "caution": "Some of these results are doubtful; see the notes after them.", "structure": {"cell": {"a": 7.583, "b": 13.255, "c": 7.619, "beta": 109.68}, "sites": [["Sn", "4c", 0.25, 0.25, 0], ["Sn", "8f", 0.2346, 0.079, 0.5027], ["Te", "4e", 0, 0.2575, 0.25], ["Te", "4e", 0, 0.582, 0.25], ["Se", "4e", 0, 0.9101, 0.25]], "relaxed_in": "r²SCAN+rVV10", "before_relaxation": {"source": "a calculated one from the Alexandria database", "space_group": "C2/c", "cell": {"a": 7.675, "b": 13.382, "c": 7.706, "beta": 109.58}, "sites": [["Sn", "4c", 0.25, 0.25, 0], ["Sn", "8f", 0.2343, 0.0788, 0.5013], ["Te", "4e", 0, 0.2568, 0.25], ["Te", "4e", 0, 0.5821, 0.25], ["Se", "4e", 0, 0.9112, 0.25]]}}, "values": {"formation_energy_eV_per_atom": -0.32, "energy_above_hull_meV_per_atom": 29, "cohesive_energy_eV_per_atom": 3.34, "band_gap_eV": 0.0, "states_at_fermi_level_per_eV_per_atom": 0.006, "unenhanced_sommerfeld_coefficient_mJ_per_K2_per_mol_of_atoms": 0.014, "density_g_per_cm3": 6.36, "volume_Å3_per_atom": 30.04, "magnetic_order": "none", "formation_energy_with_spin_orbit_eV_per_atom": -0.308, "band_gap_with_spin_orbit_eV": 0.0, "states_at_fermi_level_with_spin_orbit_per_eV_per_atom": 0.009, "dimensions_of_bonding": 3, "is_polar": false, "nearest_neighbours_Å": {"Sn–Se": 3.0, "Sn–Te": 3.1}, "neighbours": {"Sn1": "2 Se at 3.05 Å and 4 Te (2 at 3.11 and 2 at 3.12 Å) [SnSe₂Te₄ octahedron]", "Sn2": "2 Se at 3.00 and 3.09 Å and 4 Te at 3.10 to 3.22 Å [SnSe₂Te₄ octahedron, angles 87 to 95°]", "Te1": "6 Sn (2 at 3.11, 2 at 3.12 and 2 at 3.19 Å)", "Te2": "6 Sn (2 at 3.10, 2 at 3.12 and 2 at 3.22 Å)", "Se": "6 Sn (2 at 3.00, 2 at 3.05 and 2 at 3.09 Å)"}, "lowest_mixture_of_other_formulas": [{"formula": "SnTe", "space_group": "Fm-3m", "share_of_atoms": 0.667, "formation_energy_eV_per_atom": -0.283, "structure_is_from": "the Materials Project"}, {"formula": "SnSe", "space_group": "Pnma", "share_of_atoms": 0.333, "formation_energy_eV_per_atom": -0.478, "structure_is_from": "the Materials Project"}], "energy_above_that_mixture_meV_per_atom": 29}, "notes_on_the_results": {"notes": ["The states at the Fermi level are averaged over about 0.1 eV. The mesh of k-points doesn't resolve so few, so they and the Sommerfeld coefficient are only rough.", "Through its 4 Te and 2 Se, each Sn shares edges with 12 Sn, and corners with 6 Sn (Sn–Se/Te–Sn 174 to 179°).", "Another structure of this formula, one from the Materials Project in space group P-3m1, lies 9 meV per atom below the crystal. That structure has a formation energy of −0.329 eV per atom and 30.0 Å³ per atom, and is listed with 6 atoms in its primitive cell. On its own mesh of k-points, that structure's gap is 0.5 eV in r²SCAN+rVV10 (a full calculation, which looks between those k-points, may find it up to 1 eV narrower, or closed).", "No moments survive from a start with parallel spins.", "It has no gap, as the valence and conduction bands overlap, by at least 0.07 eV.", "With spin–orbit coupling it has no gap, as the valence and conduction bands overlap by at least 0.05 eV. Without it there is none, as they overlap by at least 0.07 eV. The two overlaps come from different k-points, so a change in them needn't all be the coupling's.", "Its bands, in r²SCAN+rVV10, touch or overlap only slightly, and that functional can close a real gap."], "on_the_method": {"known_error": "On compounds with a large volume per atom in our tests, it missed measured formation enthalpies by 0.06 eV per atom and volumes by 1.7% on average. Its competing phases and elements may have used any of our builds. Put on one zero, their energies agreed within 0.13 meV per atom in nine of ten, but about one magnetic run in fifty ended in another state."}}, "run_times": {"relaxation_and_ground_state": ["The learned potential PET-MAD, first guess at the structure, which DFT may not use (12 atoms): 15 s on 4 vCPUs (AMD EPYC).", "Our DFT code, r²SCAN+rVV10 single point, 3 runs (12 atoms): from 10 s (36 k-points, light settings) to 18 s (36 k-points, spin-polarised, light settings) on 4 vCPUs (AMD EPYC), summing to 40 s.", "Our DFT code, r²SCAN+rVV10 single point (12 atoms, 5×5×5 k-mesh): 7 s on 16 vCPUs (AMD EPYC).", "Our DFT code, r²SCAN+rVV10 relaxation (12 atoms, 5×5×5 k-mesh, 5 steps): 14 s on 16 vCPUs (AMD EPYC).", "Our DFT code, r²SCAN+rVV10 single point with band energies, 3 runs (12 atoms, 4×4×4 k-mesh): from 9 s (bands at 29 k-points) to 16 s (bands at 95 k-points) on 16 vCPUs (AMD EPYC), summing to 39 s.", "Our DFT code, r²SCAN+rVV10 single point with density of states (12 atoms, 4×4×4 k-mesh, 8×8×8 k-mesh for the density of states): 28 s on 16 vCPUs (AMD EPYC).", "Our DFT code, r²SCAN+rVV10+SOC single point with density of states (12 atoms, 4×4×4 k-mesh, 8×8×8 k-mesh for the density of states): 5.5 min on 16 vCPUs (AMD EPYC).", "Our DFT code, r²SCAN+rVV10+SOC single point with band energies (12 atoms, 4×4×4 k-mesh, bands at 11 k-points): 22 s on 16 vCPUs (AMD EPYC).", "Together these used 2.0 vCPU-hours."]}}